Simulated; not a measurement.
{"formula": "La8CoAg2", "space_group": "C2/m", "property": "orbital make-up of the electronic states", "method": {"name": "r²SCAN, with Löwdin's projections of the states", "program": "our DFT code", "known_error": "In our tests on 61 crystals, our DFT code and VASP agreed within 0.05 eV on a centre and 1 point on a share nine times in ten, but another choice of orbitals often changes a share by 10 to 60% of itself, and typically moves a centre by 0.1 eV, or by 0.3 for an early metal's d and 0.7 for a metal's p."}, "notes": ["Our DFT code projects the states on free atoms' orbitals, made orthogonal by Löwdin's method, and our own script averages over energy, so counts and shares are approximate.", "A shell's centre is the mean energy of the middle 80% of its filled states, over all its element's atoms, and its marks are the means around their 10% and 90% points. Its count includes its share of the bonds, so a formally empty shell has one too.", "Energies are from the Fermi level, and states are counted down to −12 eV, or −17 for La 5d. A shell may have gaps between its marks, so its centre is a mean and needn't be a level. Weight in a distant band can pull a mark far out, and the centre too.", "Densities of states are of both spins, and are converged to about 5%, except beside narrow peaks and in dips. Those at the Fermi level are averaged over about 0.1 eV, so beside a steep edge they take in its tail.", "The rest of the states lies in shells that aren't named, such as most elements' outer s, or in no orbital, as between the atoms. Most metals' empty p shells aren't projected on, so their neighbours' counts and shares take in part of that weight.", "The d shell of La is wide enough to take in part of the neighbours' states, so its weight in the filled states and at the Fermi level can be too high.", "The f shell of La is empty in the free atom, so its count is mixed in from other states, and its weight in the filled states and at the Fermi level depends much on the projection.", "The remaining notes are on the crystal's structure and ground state.", "r²SCAN puts the magnetic metals Cr, Fe and Co too low in energy beside many of their compounds, so one that has been made can seem unstable, most of all where that element is among its competing phases.", "r²SCAN can give a metal moments that are too large, or that the real one lacks, and can choose the wrong order."], "caution": "The crystal's structure or ground state is in some doubt; see the notes after the results.", "values": {"filled_shells": {"La 5d": {"electrons_per_atom": 2.3, "centre_eV": -1.13, "lower_mark_eV": -2.9, "upper_mark_eV": -0.2}, "La 4f": {"electrons_per_atom": 0.1, "centre_eV": -0.96, "lower_mark_eV": -3.2, "upper_mark_eV": -0.1}, "Co 3d": {"electrons_per_atom": 7.9, "centre_eV": -1.68, "lower_mark_eV": -2.1, "upper_mark_eV": -1.1}, "Ag 4d": {"electrons_per_atom": 9.7, "centre_eV": -5.31, "lower_mark_eV": -5.4, "upper_mark_eV": -5.2}}, "states_at_the_fermi_level_per_eV_per_atom": 0.97, "mean_states_per_eV_per_atom_in_ranges_from_the_fermi_level": {"−1.5 to 0 eV": 1.12, "−0.3 to 0 eV": 1.1, "0 to 0.3 eV": 0.96, "0 to 1.5 eV": 1.5}, "shares_at_the_fermi_level_percent": {"La 5d": 74, "La 4f": 8, "Co 3d": 3, "Ag 4d": 1, "the rest": 14}, "states_at_the_fermi_level_per_eV_per_atom_of_its_element": {"La 5d": 0.99, "La 4f": 0.1, "Co 3d": 0.32, "Ag 4d": 0.037}}, "structure": {"cell": {"a": 19.376, "b": 3.973, "c": 9.399, "beta": 93.49}, "sites": [["La", "4i", 0.0893, 0, 0.5119], ["La", "4i", 0.1529, 0, 0.0029], ["La", "4i", 0.2793, 0, 0.6642], ["La", "4i", 0.4932, 0, 0.8071], ["Co", "2a", 0, 0, 0], ["Ag", "4i", 0.3355, 0, 0.2619]], "relaxed_in": "r²SCAN", "starting_structure": "a calculated one from the Alexandria database"}, "ground_state": {"method": "r²SCAN", "program": "our DFT code", "energy_above_hull_meV_per_atom": 50, "magnetic_order": "antiferromagnetic", "kind_of_order_is_decided_in_this_method": false}, "notes_on_the_results": {"notes": ["Within 1.5 eV of the Fermi level the density of states, per eV and atom and averaged over about 0.1 eV, is highest (2.06) at the upper end of that range. Within 1.5 eV of the Fermi level it is lowest (0.92) at +0.15 eV.", "The remaining notes are on the crystal's structure and ground state.", "The magnetic order is undecided, since the lowest states are too close to rank with confidence."]}, "run_times": {"this_property": ["Our DFT code, r²SCAN single point with density of states, 2 runs (22 atoms, 9×9×9 k-mesh, 17×17×17 k-mesh for the density of states, spin-polarised): 42 to 78 min each on 32 vCPUs (AMD EPYC)."]}}